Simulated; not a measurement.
{"formula": "Ca3B2N4", "space_group": "Pnnm", "property": "point defect", "of": {"defect": "N on B's site", "site": ["B", "4g", 0.259, 0.7399, 0]}, "method": {"name": "r²SCAN supercell at one k-point, searched from several starting structures in PBEsol, corrected for its size, and set against HSE06's band edges", "program": "VASP 6.6.1, with our DFT code for the band edges and the permittivity, and pydefect 0.10.1 for the correction"}, "notes": ["Only the nearest neighbours are listed, so longer bonds may be left out.", "The remaining notes are on the crystal's structure and ground state.", "The gap in r²SCAN is typically 20 to 30% too narrow, by our tests."], "caution": "Some of these results are doubtful; see the notes after them.", "structure": {"cell": {"a": 7.354, "b": 10.429, "c": 10.191}, "sites": [["Ca", "2a", 0, 0, 0], ["Ca", "2b", 0, 0, 0.5], ["Ca", "2c", 0, 0.5, 0], ["Ca", "4g", 0.2471, 0.2416, 0], ["Ca", "8h", 0.0096, 0.7394, 0.2536], ["B", "4g", 0.259, 0.7399, 0], ["B", "8h", 0.238, 0.0043, 0.2553], ["N", "4g", 0.0773, 0.7457, 0], ["N", "4g", 0.4392, 0.728, 0], ["N", "8h", 0.2067, 0.1031, 0.1762], ["N", "8h", 0.2337, 0.4082, 0.1602]], "relaxed_in": "r²SCAN", "starting_structure": "a calculated one from the Alexandria database"}, "values": {"stable_charges": null, "transition_levels": null, "formation_energy_with_fermi_level_at_valence_band_top_eV": null, "formation_energy_with_fermi_level_in_mid_gap_eV": null}, "ground_state": {"method": "r²SCAN", "program": "our DFT code", "energy_above_hull_meV_per_atom": 0, "magnetic_order": "none"}, "notes_on_the_results": {"notes": ["Charges from +2 to −2 were calculated, in a supercell of 108 atoms whose images lie 12.6 Å apart. There, at one mean-value k-point, away from Γ, VASP relaxed 20 defect structures with PBEsol, and then, with r²SCAN, the best at each charge that the defect held. A relaxation stops, often at its first step in the second functional, once it is predicted to gain under 4 meV more in the first or 8 meV in the second, and that gain is counted. One that runs out of steps may have up to 50 meV left. The size correction (after Kumagai and Oba) uses a static permittivity of 13.5 to 14.4 by axis. Of two sites it is on the one that is lowest at a charge of +2, by 0.03 eV in PBEsol. Its other charges were started only there, and on another site its levels may differ.", "The band edges are HSE06's, by our DFT code, 3.6 eV apart. Aligned by the mean electrostatic potential, HSE06's valence-band top lies 0.49 eV below r²SCAN's, and its conduction-band bottom 0.17 eV above r²SCAN's, whose gap is 2.90 eV with the supercell's settings. Unless it is said below, a deep level stays put while those edges move, so its depth changes by that edge's shift.", "The defect's levels aren't settled, since at a charge of +1 and 0 a run didn't finish or didn't settle.", "The study goes on without counting those runs of the defect, so none of the numbers below is settled. As the Fermi level rises through the gap, the defect's charge goes from +2 to 0, then −1, then −2. (+2/0) lies 1.56 eV above the valence-band top and 2.01 eV below the conduction-band bottom. It takes more than one electron at once, but there the charge +1 lies 0.08 eV higher, so near that a negative U isn't shown. (0/−1) lies 3.20 eV above the valence-band top and 0.37 eV below the conduction-band bottom. (−1/−2) lies 3.55 eV above the valence-band top and 0.02 eV below the conduction-band bottom.", "At a charge of +2, it has 2 N at 1.18 Å, where B had 2 N at 1.33 Å. At a charge of 0, it has 2 N at 1.31 Å, where B had 2 N at 1.33 Å, and lies 0.6 Å off the site. At a charge of −1, with one unpaired electron and 46% of the atoms' spin on one N, it has 2 N at 1.38 Å, where B had 2 N at 1.33 Å, and lies 0.6 Å off the site. At a charge of −2, it has 2 N at 1.45 to 1.48 Å, where B had 2 N at 1.33 Å, and lies 0.7 Å off the site.", "Formation energy, not settled: 2.49 eV with the Fermi level in mid-gap (−0.62 eV at the valence-band top and 2.10 eV at the conduction-band bottom), under the conditions of growth that favour the defect most, with chemical potentials, counted from the elements at 0 K, of −1.03 eV for N and −2.31 eV for B, in equilibrium with N₂ gas at 1000 K and 1 bar and solid Ca₃BN₃ from the Materials Project. Under the conditions that favour it least, it costs 3.46 eV more. Where the energy is below zero, the defect would form until it had moved the Fermi level.", "At a charge of +2 the defect can capture an electron from the conduction-band bottom, which frees 1.94 eV. Its luminescence isn't settled, since its levels aren't, so these numbers are only for information. The atoms then move, by 2.5 amu^½ Å in mass-weighted distance, and give 1.66 eV to phonons, so the emission peaks at 0.28 eV. Of that relaxation, 0.31 eV is the correction for the cell's size, mostly for the ions' polarisation beyond it. The motion and its forces are only those within the cell. By the forces that set off that motion, the phonons' mean energy is 53 meV, and so the Huang–Rhys factor is 32. That makes the band 0.70 eV wide at half its height in the cold, and 0.79 eV at 300 K. The two states' parabolas cross 0.01 eV up, which is the classical barrier to capture without light. Any error in HSE06's gap passes into these energies. This capture is at the level (+2/+1), 1.63 eV above the valence-band top and 1.94 eV below the conduction-band bottom. That isn't among the levels above, since the state at a charge of +1 misses being stable by 0.08 eV where it comes nearest. In that state, with one unpaired electron and 89% of the atoms' spin on three N, it has 2 N at 1.25 Å, where B had 2 N at 1.33 Å, and lies 0.4 Å off the site.", "At a charge of +1 and 0 at least one starting structure didn't settle, or rearranged the whole cell, and is left out. That near the conduction-band bottom, and at so high a charge, (−1/−2) may not lie in the gap at all, given the error of the correction for the cell's size.", "Another form of this crystal is 3 meV per atom lower, so this one may be unstable to a distortion that this supercell can't hold."], "on_the_method": {"known_error": "This sort of defect wasn't checked systematically, but donors' levels deeper than 0.1 eV were 0.4 eV from measured ones on average, and anion vacancies' 0.6 eV; formation energies were 0.5 eV off for Schottky and Frenkel pairs, nearly all in halides, and a like calculation of neutral oxygen vacancies was 0.8 eV off."}}, "run_times": {"this_property": ["Our DFT code, r²SCAN single point (54 atoms, 3×3×3 k-mesh): 15 s on 16 vCPUs (AMD EPYC).", "Our DFT code, HSE06 single point (54 atoms, 3×3×3 k-mesh): 4.8 min on 32 vCPUs (AMD EPYC).", "Our DFT code, r²SCAN single point with band energies (54 atoms, 36 k-points, bands at 4 k-points): 28 s on 16 vCPUs (AMD EPYC).", "Our DFT code, r²SCAN DFPT Γ-point phonons, permittivity and Born charges with their ground state (54 atoms, 24 k-points, further k-points of its own for the field's response): 4.8 min on 16 vCPUs (AMD EPYC).", "pydefect, finite-size charge corrections, 20 runs: 1 to 4 s each on 4 vCPUs, summing to 47 s.", "Its runs, timed or not, include those on the perfect crystal, and any on an element, but not those behind its hull of competing phases."]}}